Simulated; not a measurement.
{"formula": "C13H13ClO5", "space_group": "C2", "property": "electric field gradients and quadrupole couplings", "method": {"name": "r²SCAN+rVV10", "program": "dft", "known_error": "In our tests on 74 crystals, 83 quadrupole couplings of various elements lay typically 10% from the measured ones, and within 25% four times in five, though small ones can be far off."}, "notes": ["The gradients are for atoms at rest. Vzz is the tensor's principal value of largest size. A coupling is the size of eQVzz/h, for the isotope's tabulated quadrupole moment Q (Stone, IAEA, INDC(NDS)-0833, 2021). A site's number counts its element's sites in the structure's order.", "Our tests had no ²H. Where water or a CH₃, NH₃ or NH₄ group turns, a measured coupling is an average, and can be far smaller.", "The remaining notes are on the crystal's structure and ground state.", "In a crystal of molecules, the gap in r²SCAN+rVV10 was typically 35 to 45% narrower than by G₀W₀ in our tests."], "caution": "Some of these results are doubtful; see the notes after them.", "values": {"sites": {"C1": {"Vzz_1e21_V_per_m2": -3.53, "asymmetry": 0.35}, "C2": {"Vzz_1e21_V_per_m2": 3.22, "asymmetry": 0.24}, "C3": {"Vzz_1e21_V_per_m2": 1.66, "asymmetry": 0.35}, "C4": {"Vzz_1e21_V_per_m2": -0.59, "asymmetry": 0.16}, "C5": {"Vzz_1e21_V_per_m2": 0.93, "asymmetry": 0.33}, "C6": {"Vzz_1e21_V_per_m2": 1.2, "asymmetry": 0.29}, "C7": {"Vzz_1e21_V_per_m2": -3.86, "asymmetry": 0.54}, "C8": {"Vzz_1e21_V_per_m2": -3.47, "asymmetry": 0.39}, "C9": {"Vzz_1e21_V_per_m2": -3.73, "asymmetry": 0.25}, "C10": {"Vzz_1e21_V_per_m2": -1.02, "asymmetry": 0.72}, "C11": {"Vzz_1e21_V_per_m2": 5.0, "asymmetry": 0.19}, "C12": {"Vzz_1e21_V_per_m2": 4.79, "asymmetry": 0.1}, "C13": {"Vzz_1e21_V_per_m2": 3.11, "asymmetry": 0.54}, "H1": {"Vzz_1e21_V_per_m2": 2.9, "asymmetry": 0.09, "isotope": "2H", "quadrupole_coupling_size_MHz": 0.2, "highest_NQR_line_MHz": 0.155}, "H2": {"Vzz_1e21_V_per_m2": 3.1, "asymmetry": 0.19, "isotope": "2H", "quadrupole_coupling_size_MHz": 0.214, "highest_NQR_line_MHz": 0.17}, "H3": {"Vzz_1e21_V_per_m2": 2.93, "asymmetry": 0.1, "isotope": "2H", "quadrupole_coupling_size_MHz": 0.203, "highest_NQR_line_MHz": 0.157}, "H4": {"Vzz_1e21_V_per_m2": 2.69, "asymmetry": 0.05, "isotope": "2H", "quadrupole_coupling_size_MHz": 0.186, "highest_NQR_line_MHz": 0.142}, "H5": {"Vzz_1e21_V_per_m2": 2.89, "asymmetry": 0.09, "isotope": "2H", "quadrupole_coupling_size_MHz": 0.2, "highest_NQR_line_MHz": 0.154}, "H6": {"Vzz_1e21_V_per_m2": 2.63, "asymmetry": 0.01, "isotope": "2H", "quadrupole_coupling_size_MHz": 0.182, "highest_NQR_line_MHz": 0.137}, "H7": {"Vzz_1e21_V_per_m2": 2.73, "asymmetry": 0.08, "isotope": "2H", "quadrupole_coupling_size_MHz": 0.189, "highest_NQR_line_MHz": 0.146}, "H8": {"Vzz_1e21_V_per_m2": 2.7, "asymmetry": 0.07, "isotope": "2H", "quadrupole_coupling_size_MHz": 0.187, "highest_NQR_line_MHz": 0.143}, "H9": {"Vzz_1e21_V_per_m2": 2.63, "asymmetry": 0.06, "isotope": "2H", "quadrupole_coupling_size_MHz": 0.182, "highest_NQR_line_MHz": 0.139}, "H10": {"Vzz_1e21_V_per_m2": 2.62, "asymmetry": 0.04, "isotope": "2H", "quadrupole_coupling_size_MHz": 0.181, "highest_NQR_line_MHz": 0.137}, "H11": {"Vzz_1e21_V_per_m2": 3.66, "asymmetry": 0.14, "isotope": "2H", "quadrupole_coupling_size_MHz": 0.253, "highest_NQR_line_MHz": 0.199}, "H12": {"Vzz_1e21_V_per_m2": 2.77, "asymmetry": 0.08, "isotope": "2H", "quadrupole_coupling_size_MHz": 0.191, "highest_NQR_line_MHz": 0.147}, "H13": {"Vzz_1e21_V_per_m2": 2.6, "asymmetry": 0.06, "isotope": "2H", "quadrupole_coupling_size_MHz": 0.18, "highest_NQR_line_MHz": 0.137}, "O1": {"Vzz_1e21_V_per_m2": 14.1, "asymmetry": 0.6, "isotope": "17O", "quadrupole_coupling_size_MHz": 8.71, "highest_NQR_line_MHz": 2.46}, "O2": {"Vzz_1e21_V_per_m2": 14.9, "asymmetry": 0.12, "isotope": "17O", "quadrupole_coupling_size_MHz": 9.25, "highest_NQR_line_MHz": 2.77}, "O3": {"Vzz_1e21_V_per_m2": -11.4, "asymmetry": 0.72, "isotope": "17O", "quadrupole_coupling_size_MHz": 7.03, "highest_NQR_line_MHz": 1.95}, "O4": {"Vzz_1e21_V_per_m2": 16.8, "asymmetry": 0.57, "isotope": "17O", "quadrupole_coupling_size_MHz": 10.4, "highest_NQR_line_MHz": 2.96}, "O5": {"Vzz_1e21_V_per_m2": 16.3, "asymmetry": 0.98, "isotope": "17O", "quadrupole_coupling_size_MHz": 10.1, "highest_NQR_line_MHz": 2.67}, "Cl": {"Vzz_1e21_V_per_m2": 33.1, "asymmetry": 0.03, "Vzz_axis": "towards a neighbouring C", "isotope": "35Cl", "quadrupole_coupling_size_MHz": 65.3, "highest_NQR_line_MHz": 32.7}}}, "structure": {"cell": {"a": 21.778, "b": 9.103, "c": 6.434, "beta": 107.07}, "sites": [["C", "4c", -0.0005, 0, 0.2462], ["C", "4c", 0.0114, 0.268, 0.7602], ["C", "4c", 0.02, 0.4079, 0.2791], ["C", "4c", 0.0282, 0.1412, 0.2756], ["C", "4c", 0.0669, 0.9857, 0.8129], ["C", "4c", 0.0776, 0.2528, 0.8236], ["C", "4c", 0.0842, 0.4158, 0.3568], ["C", "4c", 0.0961, 0.1558, 0.3419], ["C", "4c", 0.1049, 0.1123, 0.8469], ["C", "4c", 0.1233, 0.5496, 0.4303], ["C", "4c", 0.1749, 0.5758, 0.3187], ["C", "4c", 0.2005, 0.9699, 0.9331], ["C", "4c", 0.2182, 0.7051, 0.4176], ["H", "4c", 0.0079, 0.5083, 0.7453], ["H", "4c", 0.0805, 0.912, 0.3119], ["H", "4c", 0.0872, 0.8766, 0.8338], ["H", "4c", 0.0915, 0.6446, 0.4093], ["H", "4c", 0.1088, 0.3479, 0.8535], ["H", "4c", 0.149, 0.5389, 0.6041], ["H", "4c", 0.1866, 0.9061, 0.0556], ["H", "4c", 0.1887, 0.9085, 0.7805], ["H", "4c", 0.189, 0.8049, 0.3994], ["H", "4c", 0.2031, 0.4763, 0.32], ["H", "4c", 0.2119, 0.1321, 0.343], ["H", "4c", 0.2516, 0.9936, 0.9896], ["H", "4c", 0.2541, 0.721, 0.3305], ["O", "4c", 0.0355, 0.8783, 0.2766], ["O", "4c", 0.1219, 0.2923, 0.3853], ["O", "4c", 0.1354, 0.0534, 0.3667], ["O", "4c", 0.1693, 0.1098, 0.9034], ["O", "4c", 0.2471, 0.6809, 0.6415], ["Cl", "4c", 0.137, 0.6168, 0.0328]], "relaxed_in": "r²SCAN+rVV10", "starting_structure": "a measured one from the Crystallography Open Database"}, "ground_state": {"method": "r²SCAN+rVV10", "program": "dft", "energy_above_hull_meV_per_atom": 221, "magnetic_order": "none"}, "notes_on_the_results": {"notes": ["Among the atoms of Cl, Vzz lies along 2 different directions.", "By Löwdin's projections, Cl's p orbital along the axis of Vzz holds 1.32 electrons, and the two across it 1.95 each on average. These counts move charge from anions to cations, so they compare only between sites with like neighbours, and to about 0.03 electron. In our tests such counts followed large changes of a gradient, but not always those of about 10%.", "Where the asymmetry is near 1, Vzz's sign and axis say little."]}, "run_times": {"this_property": ["r²SCAN+rVV10 single point with electric field gradients (64 atoms, 64 k-points): 32 s on 16 vCPUs (AMD EPYC).", "r²SCAN+rVV10 single point (64 atoms, 64 k-points): 46 s on 16 vCPUs (AMD EPYC).", "Together these used 21 vCPU-minutes."]}}